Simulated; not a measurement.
{"formula": "Li3Mn3RhS8", "space_group": "R-3m", "property": "band gap", "method": {"name": "HSE06, without phonons or spin–orbit coupling", "program": "dft", "known_error": "In our tests HSE06 left no gap in two magnets that are measured to have one of about 1 eV or more."}, "notes": ["The calculation keeps the crystal's symmetry, so it could miss a gap that needs orbitals or charges to order, or atoms to pair.", "The remaining notes are on the crystal's structure and ground state.", "Without a U, r²SCAN can turn an insulating sulfide or selenide with moments into a metal, as r²SCAN did GaV₄S₈ in our tests, though most such metals had no gap in HSE06 either.", "r²SCAN can give a metal moments that are too large, or that the real one lacks, and can choose the wrong order."], "caution": "The crystal's structure or ground state is in some doubt; see the notes after the results.", "structure": {"cell": {"a": 6.965, "c": 18.071}, "sites": [["Li", "9d", 0.5, 0, 0.5], ["Mn", "9e", 0.5, 0, 0], ["Rh", "3a", 0, 0, 0], ["S", "6c", 0, 0, 0.2585], ["S", "18h", 0.1643, 0.8357, 0.0732]], "relaxed_in": "r²SCAN", "starting_structure": "a calculated one, made by putting other elements into a structure from the Materials Project or the Crystallography Open Database and relaxing it with the learned potential PET-OMat"}, "values": {"band_gap_eV": 0.0}, "ground_state": {"method": "r²SCAN", "program": "dft", "energy_above_hull_meV_per_atom": 33, "band_gap_eV": 0.0, "magnetic_order": "ferrimagnetic", "kind_of_order_is_decided_in_this_method": false}, "notes_on_the_results": {"notes": ["Neither spin has a gap at the Fermi level in HSE06.", "The remaining notes are on the crystal's structure and ground state.", "The magnetic order is undecided, since most of the net moment is that of Mn spins, alone or in chains or layers, on which the other spins' couplings largely cancel, and no order was obtained that differs only in that these alternate.", "In its magnetic order, a distortion strains the crystal by up to 0.8% and shifts atoms by up to 0.05 Å, which is averaged out in the structure that is given."]}, "run_times": {"this_property": ["HSE06 single point with band energies, 2 runs (15 atoms, 4×4×4 k-mesh, bands at 7 k-points, spin-polarised): 79 s to 1.9 min each on 16 vCPUs (Intel Xeon).", "PBEsol+U single point, 2 runs (15 atoms, 12 k-points, spin-polarised): 9 to 10 s each on 4 vCPUs (Intel Xeon).", "PBEsol+U search for the lowest filling of the orbitals (15 atoms, 12 k-points, spin-polarised, light settings): 23 s on 4 vCPUs (Intel Xeon).", "Together these used 53 vCPU-minutes."]}}